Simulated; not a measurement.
{"material": "amorphous SiO₂/largely crystalline HfO₂ with an oxide layer of 75% Y and 25% W", "family": "dipole layers between amorphous silica and largely crystalline hafnia", "design": {"dopant": "Y", "codopant": "W", "share": 25}, "added_cations_1e14_per_cm2": {"W": 1.81, "Y": 5.44}, "method": "Learned potentials made this structure. NEP89 quenched the two films, and PET-MAD relaxed them, and then, with every mass set to 25 u, melted the middle of the stack at 5000 K, held it at 3200 K for 4.5 ps, cooled it to 1400 K in 9 ps and then to 100 K, and relaxed it. r²SCAN at 500 eV (PAW, Γ point, dipole correction) then relaxed it for up to 12 steps, towards 0.12 eV/Å. Atoms tagged 0 stayed where the potentials put them, and those tagged 2 moved as one body. The undoped stacks' and crystalline oxides' values were calculated beforehand in the DFT code, with the same PAW files. A threshold shift is the vacuum step of a blank, which is the same stack with a layer of HfO₂, less this stack's.", "check_against_measurements": "This method missed its check: for six elements, differences between mean shifts were 0.32 V off, where 0.25 was allowed and predicting no change gives 0.44. That supports a large change's direction, and not its size. The other quantities are unchecked. No measured shift was compared for W. Measured with Y alone, in other stacks: −0.14 V for 0.1 nm of its oxide, and −0.22 V for 0.7 nm (Zheng et al., IEEE Transactions on Electron Devices, 2022).", "limits": "There is no silicon channel, gate metal or fixed charge, and the layer was put at the interface by hand. The potentials have no explicit long-range electrostatics. PET-MAD's energies favour large dipoles more than r²SCAN's do, so it probably exaggerates differences between layers. The slab's free faces can set its gap. The melt's height is fixed by an assumed volume for each oxide, which the added thickness mostly repeats.", "note": "This is one small glass. Its step scatters from glass to glass by 0.6 to 1.2 V, depending on the layer, so only the mean of many is a prediction. A state's shares are as the DFT code divides it among the atoms, and another division would give other shares.", "zero_of_the_shifts": "The blank only adds HfO₂ to HfO₂, which should shift nothing, yet its vacuum step lies 0.26 ± 0.05 V from that of the stack with no layer, for an unknown cause. So the zero of these shifts is unsure by about that much, and those from the blank were mostly more negative than the measured ones.", "threshold_shift_of_all_cells_V": {"mean": -0.401, "standard_error": 0.072, "cells": 128, "mean_from_the_stack_with_no_layer": -0.137}, "r2SCAN": {"vacuum_step_hafnia_less_silica_eV": -1.028, "slab_gap_eV": 3.697, "highest_filled_state_shares": {"O": 0.95, "Si": 0.0, "Hf": 0.03, "Y": 0.02, "W": 0.01}, "lowest_empty_state_shares": {"O": 0.38, "Si": 0.0, "Hf": 0.05, "Y": 0.05, "W": 0.53}, "threshold_shift_V": 0.002, "largest_force_left_eV_per_angstrom": 0.037, "dopants": {"W": {"effective_coordination_number": 4.94, "oxygen_bond_angstrom": 1.866, "share_of_its_oxygens_on_Si": 0.0, "share_of_its_oxygens_on_Hf": 0.45}, "Y": {"effective_coordination_number": 5.84, "oxygen_bond_angstrom": 2.28, "share_of_its_oxygens_on_Si": 0.21, "share_of_its_oxygens_on_Hf": 0.61}}, "Si_O_Si_bridges": 45, "oxygens_on_one_Si": 6, "O_O_bonds": 0}, "structure_from_the_learned_potentials": {"cell_angstrom": [10.5, 10.5, 30.0], "elements": "O Si O Si O O O O O O Si O Si O O O O Si O Si O O O Si O O Si O O O O Si Si Si O O Si O Si O O O O O O O Si Si Si O Si O Si Si O Si O O O O Si O Si Si O O O O O O Si O O Hf O O O O O O O Hf O O Hf O O Hf Hf Hf Hf O O O O O Hf O O O O O Hf O Hf Hf Hf O Hf O Hf Hf O O O Hf O Hf Hf O O O O Hf O O O O O O Hf O O Hf O O Hf O O Hf Hf O O O O Y O O O W O Y W O O O Y O O O O Y O Y O O Y", "tags": "10001100010110110101101110011001111100011100111000100111100001000000010011211212221112221112221121211221212112211211211221221222211222112112221111111111111111111111111", "positions_angstrom": [[1.25, 2.858, 10.675], [8.499, 0.38, 6.705], [6.005, 5.307, 8.298], [9.253, 5.872, 7.24], [5.589, 4.36, 12.36], [7.0, 3.843, 10.222], [2.183, 1.842, 8.486], [8.112, 10.235, 8.148], [0.698, 2.908, 6.566], [6.161, 9.074, 9.658], [9.8, 2.844, 7.413], [9.824, 6.236, 11.098], [0.984, 1.71, 9.583], [5.594, 0.103, 7.679], [3.002, 3.789, 12.381], [9.045, 0.665, 11.218], [1.512, 9.627, 8.155], [6.446, 8.612, 11.176], [10.091, 1.973, 8.749], [9.052, 7.307, 10.126], [4.401, 3.86, 10.074], [7.318, 10.379, 5.693], [6.716, 1.055, 9.974], [4.168, 4.51, 11.544], [7.82, 9.275, 16.774], [7.854, 5.862, 6.408], [1.434, 7.113, 6.391], [10.436, 9.355, 12.516], [2.863, 8.263, 10.145], [1.994, 0.681, 6.126], [9.397, 4.352, 7.779], [1.572, 0.822, 14.401], [10.192, 9.99, 11.09], [1.497, 3.181, 12.231], [9.987, 6.287, 13.861], [6.929, 9.954, 12.073], [5.011, 2.874, 6.49], [5.503, 6.865, 6.19], [4.252, 7.87, 6.198], [7.598, 7.48, 10.954], [2.71, 7.711, 12.898], [0.91, 0.314, 10.4], [9.069, 6.907, 8.504], [4.816, 9.271, 5.482], [9.726, 8.776, 10.103], [3.766, 6.022, 11.198], [7.036, 3.789, 11.857], [2.5, 8.381, 8.546], [2.096, 2.129, 6.882], [8.59, 2.023, 6.683], [3.503, 7.578, 11.504], [5.71, 4.23, 5.909], [5.738, 3.947, 9.174], [9.723, 5.403, 12.522], [8.258, 4.624, 12.502], [7.475, 0.875, 11.388], [0.366, 4.253, 12.62], [1.685, 7.072, 8.01], [0.053, 6.23, 6.272], [9.991, 10.393, 6.399], [1.025, 9.971, 6.624], [4.433, 9.776, 16.543], [6.66, 10.376, 8.861], [6.28, 5.552, 6.696], [3.852, 8.416, 7.665], [5.303, 1.534, 5.608], [3.381, 3.003, 6.456], [5.571, 2.79, 8.035], [1.128, 8.597, 5.796], [1.403, 1.888, 13.181], [5.718, 0.02, 6.056], [2.946, 6.941, 5.705], [8.1, 2.559, 20.76], [6.352, 6.603, 20.318], [6.394, 9.252, 22.698], [5.866, 1.345, 15.515], [1.114, 5.733, 20.664], [6.391, 4.005, 22.699], [6.338, 5.005, 19.038], [8.144, 3.679, 24.51], [8.144, 8.931, 24.511], [4.642, 5.12, 22.993], [4.98, 7.058, 16.183], [6.947, 2.372, 18.622], [9.782, 1.325, 20.39], [9.892, 9.254, 22.695], [1.15, 1.237, 24.458], [8.142, 10.368, 22.985], [8.214, 3.97, 19.267], [3.014, 1.375, 20.355], [8.189, 9.311, 18.898], [9.896, 1.279, 22.504], [4.644, 1.237, 24.457], [2.89, 4.007, 22.7], [6.424, 10.324, 18.96], [9.412, 0.418, 18.632], [4.644, 10.367, 22.986], [4.581, 0.058, 20.851], [1.141, 3.677, 24.518], [7.723, 6.447, 15.895], [4.591, 5.304, 20.878], [6.393, 6.53, 22.508], [2.892, 7.783, 24.09], [1.039, 6.214, 17.549], [2.892, 2.53, 24.085], [1.116, 4.452, 18.63], [9.893, 2.533, 24.086], [9.628, 5.418, 18.823], [9.729, 6.728, 20.326], [1.138, 8.93, 24.512], [1.143, 5.118, 22.992], [6.886, 2.727, 16.727], [8.194, 10.484, 20.846], [2.895, 1.284, 22.498], [4.72, 7.771, 20.351], [3.018, 6.64, 20.316], [4.639, 3.677, 24.514], [4.519, 3.992, 19.08], [4.021, 1.218, 16.578], [9.896, 4.002, 22.699], [8.136, 1.24, 24.455], [2.488, 3.089, 19.428], [1.149, 6.49, 24.462], [1.142, 10.37, 22.984], [3.118, 5.393, 18.756], [2.897, 6.533, 22.505], [2.891, 9.258, 22.703], [9.892, 6.529, 22.508], [8.145, 6.489, 24.463], [8.16, 4.174, 17.093], [6.45, 1.267, 20.368], [6.391, 1.28, 22.499], [4.644, 8.927, 24.511], [6.394, 7.781, 24.09], [6.349, 8.713, 14.765], [8.147, 5.352, 20.872], [9.893, 7.786, 24.087], [4.829, 2.553, 20.423], [2.438, 8.065, 18.928], [6.391, 2.532, 24.083], [8.145, 5.119, 22.99], [4.643, 6.487, 24.467], [10.079, 8.157, 18.933], [4.79, 3.069, 17.244], [0.119, 0.309, 14.942], [7.617, 0.042, 14.995], [1.172, 0.525, 20.772], [7.989, 7.849, 20.405], [1.104, 9.947, 17.461], [6.633, 7.715, 16.365], [10.221, 7.892, 16.161], [4.04, 8.574, 14.712], [1.125, 8.167, 17.378], [2.261, 8.009, 15.922], [6.534, 7.732, 18.295], [3.508, 0.765, 18.48], [4.49, 9.268, 18.748], [7.179, 2.185, 12.31], [2.26, 1.593, 15.708], [5.037, 8.167, 11.852], [2.532, 10.077, 14.067], [0.763, 8.294, 14.104], [8.45, 1.626, 16.139], [9.794, 5.571, 16.258], [10.189, 2.959, 19.284], [0.548, 3.703, 16.882], [0.021, 1.452, 16.934]]}, "structure_after_r2SCAN": {"cell_angstrom": [10.5, 10.5, 30.0], "elements": "O Si O Si O O O O O O Si O Si O O O O Si O Si O O O Si O O Si O O O O Si Si Si O O Si O Si O O O O O O O Si Si Si O Si O Si Si O Si O O O O Si O Si Si O O O O O O Si O O Hf O O O O O O O Hf O O Hf O O Hf Hf Hf Hf O O O O O Hf O O O O O Hf O Hf Hf Hf O Hf O Hf Hf O O O Hf O Hf Hf O O O O Hf O O O O O O Hf O O Hf O O Hf O O Hf Hf O O O O Y O O O W O Y W O O O Y O O O O Y O Y O O Y", "tags": "10001100010110110101101110011001111100011100111000100111100001000000010011211212221112221112221121211221212112211211211221221222211222112112221111111111111111111111111", "positions_angstrom": [[1.259, 3.014, 10.553], [8.499, 0.38, 6.705], [6.005, 5.307, 8.298], [9.253, 5.872, 7.24], [5.616, 4.386, 12.355], [7.016, 3.869, 10.198], [2.183, 1.842, 8.486], [8.112, 10.235, 8.148], [0.698, 2.908, 6.566], [6.172, 9.088, 9.672], [9.8, 2.844, 7.413], [9.862, 6.299, 11.005], [0.991, 1.768, 9.577], [5.594, 0.103, 7.679], [2.984, 3.95, 12.332], [9.039, 0.765, 11.049], [1.512, 9.627, 8.155], [6.481, 8.678, 11.199], [10.091, 1.973, 8.749], [9.068, 7.383, 10.087], [4.415, 3.851, 10.081], [7.318, 10.379, 5.693], [6.666, 1.098, 9.929], [4.212, 4.575, 11.519], [7.84, 9.442, 16.462], [7.854, 5.862, 6.408], [1.434, 7.113, 6.391], [10.252, 9.42, 12.428], [2.885, 8.301, 10.124], [1.994, 0.681, 6.126], [9.397, 4.352, 7.779], [1.602, 0.918, 14.153], [10.161, 10.066, 10.997], [1.499, 3.32, 12.111], [10.001, 6.429, 13.721], [6.982, 10.05, 12.032], [5.011, 2.874, 6.49], [5.503, 6.865, 6.19], [4.252, 7.87, 6.198], [7.648, 7.562, 10.973], [2.697, 7.703, 12.794], [0.937, 0.385, 10.413], [9.069, 6.907, 8.504], [4.816, 9.271, 5.482], [9.745, 8.848, 9.989], [3.938, 6.097, 11.103], [7.065, 3.848, 11.827], [2.5, 8.381, 8.546], [2.096, 2.129, 6.882], [8.59, 2.023, 6.683], [3.553, 7.617, 11.451], [5.71, 4.23, 5.909], [5.738, 3.947, 9.174], [9.733, 5.502, 12.433], [8.27, 4.718, 12.445], [7.486, 0.959, 11.304], [0.361, 4.355, 12.543], [1.685, 7.072, 8.01], [0.053, 6.23, 6.272], [9.991, 10.393, 6.399], [1.025, 9.971, 6.624], [4.509, 9.95, 16.226], [6.66, 10.376, 8.861], [6.28, 5.552, 6.696], [3.852, 8.416, 7.665], [5.303, 1.534, 5.608], [3.381, 3.003, 6.456], [5.571, 2.79, 8.035], [1.128, 8.597, 5.796], [1.389, 1.973, 12.947], [5.718, 0.02, 6.056], [2.946, 6.941, 5.705], [8.121, 2.773, 20.379], [6.38, 6.808, 19.938], [6.416, 9.48, 22.317], [5.918, 1.5, 15.167], [1.138, 5.922, 20.299], [6.414, 4.233, 22.319], [6.372, 5.21, 18.651], [8.167, 3.907, 24.13], [8.166, 9.158, 24.13], [4.664, 5.347, 22.612], [5.013, 7.183, 15.851], [6.963, 2.576, 18.236], [9.809, 1.542, 20.016], [9.915, 9.481, 22.314], [1.173, 1.465, 24.077], [8.165, 10.596, 22.604], [8.236, 4.169, 18.884], [3.043, 1.595, 19.978], [8.206, 9.527, 18.561], [9.918, 1.506, 22.123], [4.667, 1.465, 24.076], [2.912, 4.234, 22.319], [6.455, 10.543, 18.6], [9.419, 0.634, 18.269], [4.666, 10.595, 22.605], [4.608, 0.277, 20.478], [1.163, 3.905, 24.137], [7.752, 6.63, 15.605], [4.627, 5.5, 20.498], [6.415, 6.757, 22.127], [2.915, 8.011, 23.709], [1.087, 6.441, 17.257], [2.915, 2.758, 23.704], [1.166, 4.664, 18.276], [9.916, 2.76, 23.705], [9.636, 5.633, 18.441], [9.748, 6.92, 19.965], [1.161, 9.158, 24.131], [1.165, 5.346, 22.612], [6.92, 2.923, 16.335], [8.22, 10.701, 20.473], [2.918, 1.511, 22.117], [4.747, 7.967, 20.016], [3.055, 6.832, 19.959], [4.661, 3.905, 24.133], [4.559, 4.197, 18.69], [4.088, 1.396, 16.237], [9.918, 4.23, 22.318], [8.158, 1.468, 24.074], [2.531, 3.293, 19.039], [1.171, 6.718, 24.081], [1.164, 10.597, 22.604], [3.169, 5.606, 18.387], [2.92, 6.761, 22.125], [2.914, 9.485, 22.322], [9.915, 6.757, 22.127], [8.167, 6.717, 24.082], [8.215, 4.341, 16.721], [6.47, 1.493, 19.99], [6.414, 1.508, 22.118], [4.666, 9.155, 24.13], [6.416, 8.009, 23.709], [6.384, 8.87, 14.464], [8.173, 5.555, 20.491], [9.916, 8.013, 23.706], [4.855, 2.77, 20.044], [2.465, 8.3, 18.655], [6.413, 2.76, 23.702], [8.167, 5.347, 22.61], [4.666, 6.714, 24.086], [10.124, 8.39, 18.634], [4.826, 3.259, 16.862], [0.162, 0.419, 14.708], [7.68, 0.19, 14.665], [1.194, 0.75, 20.398], [8.018, 8.049, 20.041], [1.149, 10.193, 17.209], [6.645, 7.885, 16.059], [10.246, 8.123, 15.919], [4.076, 8.708, 14.447], [1.145, 8.415, 17.147], [2.297, 8.245, 15.706], [6.516, 7.942, 17.98], [3.566, 0.97, 18.128], [4.532, 9.475, 18.437], [7.237, 2.248, 12.263], [2.31, 1.734, 15.404], [5.048, 8.279, 11.872], [2.539, 10.184, 13.748], [0.781, 8.428, 13.945], [8.488, 1.811, 15.778], [9.826, 5.78, 16.0], [10.225, 3.174, 18.923], [0.602, 3.914, 16.536], [0.035, 1.68, 16.614]]}, "run_times": ["melt and quench of 2 cells with the learned potential PET-MAD, 64 runs (167 atoms): 2,083 to 6,681 s each on 4 vCPUs (AMD EPYC, Intel Xeon).", "r²SCAN relaxation, 128 runs (167 atoms): 107 to 625 s each on 16 vCPUs (AMD EPYC, Intel Xeon).", "HSE06 single point, 4 runs (167 atoms): 434 to 575 s each on 16 vCPUs (AMD EPYC)."]}